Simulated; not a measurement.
{"formula": "AgGaAl", "space_group": "P3m1", "property": "Bader charges", "method": {"name": "r²SCAN, with Bader's analysis of the density", "program": "our DFT code", "known_error": "In our tests on over 100 crystals, our DFT code's and VASP's mean charges of an element differed by 0.01 e in the median, and by about 0.3 e at most, in perchlorates, where our DFT code's match a calculation with all the electrons."}, "notes": ["A Bader charge is not an oxidation state: in a salt it's usually smaller, and in an alloy it also counts how the atoms share the space.", "Our own script averages the atoms' charges, and gives any maximum of the density on a bond between two like atoms of a non-metal or metalloid to those atoms.", "Electrons between the atoms, as in an electride, count as an atom's unless the density has a maximum there."], "values": {"mean_charges_e": {"Ag": -0.61, "Ga": -0.31, "Al": 0.92}, "mean_basin_volumes_Å3": {"Ag": 19.7, "Ga": 18.2, "Al": 12.2}}, "structure": {"cell": {"a": 3.003, "c": 6.401}, "sites": [["Ag", "1a", 0, 0, 0], ["Ga", "1b", "1/3", "2/3", 0.3387], ["Al", "1c", "2/3", "1/3", 0.6719]], "relaxed_in": "r²SCAN", "starting_structure": "a calculated one from the Alexandria database"}, "ground_state": {"method": "r²SCAN", "program": "our DFT code", "energy_above_hull_meV_per_atom": 35, "magnetic_order": "none"}, "run_times": {"this_property": ["Our DFT code, r²SCAN single point with Bader charges (3 atoms, 4,608 k-points): 25 s on 4 vCPUs (AMD EPYC)."]}}